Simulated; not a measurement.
{"formula": "Y8PTe4Se3", "space_group": "R-3m", "property": "relaxed structure and formation energy", "method": {"name": "r²SCAN+rVV10", "program": "dft"}, "notes": ["A learned potential took the relaxation's first steps, and DFT finished it. No distortion of lower symmetry was looked for, except any that an order of spins or orbitals brings, so the crystal may be unstable against one.", "The values with spin–orbit coupling rest on a further run, with no atom moved. All the others leave it out.", "The hull is built from a list of measured and predicted phases of these elements, in the same method. Most of those were relaxed by a learned potential and then loosely by DFT, which in a few left the potential's cell as it was.", "In our tests the cohesive energies of 22 transition metals missed by 0.4 eV per atom on average, and a compound carries its elements' errors in proportion.", "The states at the Fermi level are averaged over about 0.1 eV.", "A label such as Y1 counts that element's sites, in the structure's order.", "Our list of phases has no other structure of this formula, so none was compared."], "values": {"formation_energy_eV_per_atom": -1.828, "energy_above_hull_meV_per_atom": 19, "cohesive_energy_eV_per_atom": 5.35, "band_gap_eV": 0.0, "states_at_fermi_level_per_eV_per_atom": 0.37, "unenhanced_sommerfeld_coefficient_mJ_per_K2_per_mol_of_atoms": 0.88, "density_g_per_cm3": 5.91, "volume_Å3_per_atom": 26.16, "magnetic_order": "none", "formation_energy_with_spin_orbit_eV_per_atom": -1.823, "band_gap_with_spin_orbit_eV": 0.0, "states_at_fermi_level_with_spin_orbit_per_eV_per_atom": 0.37, "dimensions_of_bonding": 3, "is_polar": false, "nearest_neighbours_Å": {"Y–P": 2.74, "Y–Se": 2.84, "Y–Te": 3.09}, "neighbours": {"Y1": "3 Se at 2.84 Å and 3 Te at 3.11 Å [YSe₃Te₃ octahedron, angles 84 to 94°]", "Y2": "1 P at 2.74 Å, 2 Se at 2.87 Å and 3 Te (2 at 3.09 and 1 at 3.21 Å) [YPSe₂Te₃ octahedron, angles 83 to 96°]", "P": "6 Y at 2.74 Å", "Te1": "6 Y at 3.21 Å", "Te2": "6 Y (4 at 3.09 and 2 at 3.11 Å)", "Se": "6 Y (2 at 2.84 and 4 at 2.87 Å)"}, "shortest_distances_of_other_pairs_Å": {"Y–Y": 3.75}, "lowest_mixture_of_other_formulas": [{"formula": "Y2TeSe", "space_group": "P6_3/mmc", "share_of_atoms": 0.75, "formation_energy_eV_per_atom": -1.85, "structure_is_by_analogy": true}, {"formula": "Y2PTe", "space_group": "P6_3/mmc", "share_of_atoms": 0.25, "formation_energy_eV_per_atom": -1.838, "structure_is_by_analogy": true}], "energy_above_that_mixture_meV_per_atom": 19}, "structure": {"cell": {"a": 8.323, "c": 20.933}, "sites": [["Y", "6c", 0, 0, 0.2609], ["Y", "18h", 0.1595, 0.8405, 0.0708], ["P", "3a", 0, 0, 0], ["Te", "3b", 0, 0, 0.5], ["Te", "9d", 0.5, 0, 0.5], ["Se", "9e", 0.5, 0, 0]], "relaxed_in": "r²SCAN+rVV10", "before_relaxation": {"source": "a calculated one from the Alexandria database", "space_group": "R-3m", "cell": {"a": 8.379, "c": 21.066}, "sites": [["Y", "6c", 0, 0, 0.261], ["Y", "18h", 0.159, 0.841, 0.0705], ["P", "3a", 0, 0, 0], ["Te", "3b", 0, 0, 0.5], ["Te", "9d", 0.5, 0, 0.5], ["Se", "9e", 0.5, 0, 0]]}}, "notes_on_the_results": {"notes": ["Through its 3 Te and 3 Se, Y1 shares edges with 12 Y, and corners with 6 Y (Y–Se/Te–Y 180°). Through its 1 P, 3 Te and 2 Se, Y2 shares edges with 12 Y, and corners with 6 Y (Y–P/Se/Te–Y 180°).", "The formation energy is relative to hcp Y (ferromagnetic in r²SCAN+rVV10, unlike the real metal; the moments lower that metal by about 40 meV per Y atom), black P (measured enthalpies usually start from red P or else from white P, which lies higher), trigonal Te and trigonal Se.", "No lower state came from starting with parallel spins."], "on_the_method": {"known_error": "On compounds with a large volume per atom in our tests, it missed measured formation enthalpies by 0.06 eV per atom and volumes by 1.7% on average. Its competing phases and elements may have used any of our builds. Put on one zero, their energies agreed within 0.13 meV per atom in nine of ten, but about one magnetic run in fifty ended in another state."}}, "run_times": {"relaxation_and_ground_state": ["The learned potential PET-MAD, first guess at the structure, which DFT may not use (16 atoms): 12 s on 4 vCPUs (Intel Xeon).", "r²SCAN+rVV10 single point, 2 runs (16 atoms): 13 s (108 k-points, light settings) and 20 s (3×3×3 k-mesh, spin-polarised) on 4 vCPUs (AMD EPYC).", "r²SCAN+rVV10 single point, 3 runs (16 atoms): from 10 s (108 k-points, spin-polarised, light settings) to 20 s (8×8×8 k-mesh) on 16 vCPUs (AMD EPYC), summing to 43 s.", "r²SCAN+rVV10 relaxation (16 atoms, 98 k-points, 5 steps): 14 s on 16 vCPUs (AMD EPYC).", "r²SCAN+rVV10 single point with band energies (16 atoms, 5×5×5 k-mesh, bands at 65 k-points): 15 s on 16 vCPUs (AMD EPYC).", "r²SCAN+rVV10 single point with density of states (16 atoms, 4×4×4 k-mesh, 8×8×8 k-mesh for the density of states): 14 s on 16 vCPUs (AMD EPYC).", "r²SCAN+rVV10+SOC single point with density of states (16 atoms, 4×4×4 k-mesh, 8×8×8 k-mesh for the density of states): 26 s on 16 vCPUs (AMD EPYC).", "Together these used 33 vCPU-minutes."]}}